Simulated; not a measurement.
{"formula": "CaFe2F10", "space_group": "Pc", "property": "band gap and magnetic moments under pressure", "method": {"name": "r²SCAN+U (U = 2.5 eV on Fe), from cells of slightly less and more volume with the shape and atoms relaxed, at 0 K", "program": "dft", "known_error": "In our tests of r²SCAN on nine mostly stiff crystals without moments, the gap's dE/d ln V was on average 1.0 eV from the measured one and its dE/dP 7 meV per GPa, though a soft crystal's error per GPa can be many times that, and those tests say nothing of a magnet's slopes."}, "notes": ["The remaining notes are on the crystal's structure and ground state.", "In our tests on five chlorides and bromides, the gap in r²SCAN with a U was up to 1.5 eV too narrow. We have tested no fluoride, whose gap may be several eV too narrow.", "r²SCAN+U can choose the wrong magnetic order, or give one to a crystal that really has none."], "structure": {"cell": {"a": 5.332, "b": 9.902, "c": 7.626, "beta": 111.4}, "sites": [["Ca", "2a", 0, 0.2354, 0], ["Fe", "2a", 0.3495, 0.0082, 0.3514], ["Fe", "2a", 0.5781, 0.498, 0.6271], ["F", "2a", 0.0707, 0.1236, 0.2931], ["F", "2a", 0.119, 0.1272, 0.7597], ["F", "2a", 0.2952, 0.4019, 0.5893], ["F", "2a", 0.3278, 0.0545, 0.092], ["F", "2a", 0.3734, 0.3537, 0.0296], ["F", "2a", 0.5686, 0.1378, 0.4524], ["F", "2a", 0.5816, 0.4496, 0.3788], ["F", "2a", 0.628, 0.1045, 0.8846], ["F", "2a", 0.7944, 0.3586, 0.7378], ["F", "2a", 0.8687, 0.3984, 0.1611]], "relaxed_in": "r²SCAN+U (U = 2.5 eV on Fe)", "starting_structure": "a calculated one from the Materials Project"}, "values": {"gap_slope_with_pressure_meV_per_GPa": 78.1, "gap_slope_with_log_volume_eV": -1.5, "least_direct_gap_slope_with_log_volume_eV": -1.64, "log_moment_slope_with_log_volume": 0.01, "hydrostatic_bulk_modulus_GPa": 19.2}, "ground_state": {"method": "r²SCAN+U", "program": "dft", "energy_above_hull_meV_per_atom": 8, "band_gap_eV": 1.44, "magnetic_order": "antiferromagnetic"}, "notes_on_the_results": {"notes": ["With 2% less and more volume (steps of 0.02 in ln V), and the shape and atoms relaxed, in the same magnetic order, the pressure changes by +0.39 and −0.38 GPa, which is a bulk modulus of 19.2 GPa. Each 1% of volume changes a by 0.80%, b by −0.07% and c by 0.23%, and the angles too.", "The r²SCAN+U gap changes by +31 meV when squeezed and by −29 meV when stretched, so dE/d ln V is −1.50 eV and dE/dP is 78.1 meV per GPa.", "The least direct gap changes by +34 meV when squeezed and by −31 meV when stretched, so its dE/d ln V is −1.64 eV and its dE/dP is 85.5 meV per GPa.", "The integral of the spin density's size, which is 0.63 μB per atom, changes by −0.02% when squeezed and by +0.02% when stretched, so d ln m/d ln V is 0.01."]}, "run_times": {"this_property": ["r²SCAN+U relaxation in a fixed cell, 9 runs (26 atoms, 108 k-points, spin-polarised): from 57 s (2 steps) to 2.6 min (4 steps) on 16 vCPUs, summing to 16 min.", "r²SCAN+U single point with band energies, 3 runs (26 atoms, 108 k-points, bands at 48 k-points, spin-polarised): 51 to 56 s each on 16 vCPUs (AMD EPYC), summing to 2.7 min.", "Together these used 4.9 vCPU-hours."]}}